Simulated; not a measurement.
{"formula": "Au5Zn3", "space_group": "Cmmm", "property": "Mössbauer parameters", "of": {"nucleus": "197Au"}, "method": {"name": "r²SCAN", "program": "dft", "known_error": "Those of linear gold(I) were 11 to 38% too small, and those of square-planar gold(III) up to 1.9 mm/s off, most of all where the measured one is near zero."}, "notes": ["Spin–orbit coupling is left out, which can move the gradients at and beside Au. In our tests it moved some heavy elements' by next to nothing, and Bi's in Bi₂Se₃ by over half."], "caution": "Some of these results are doubtful; see the notes after them.", "values": {"sites": {"Au1": {"isomer_shift_mm_per_s": null, "quadrupole_splitting_mm_per_s": 1.41, "Vzz_1e21_V_per_m2": 12.7, "asymmetry": 0.56, "Vzz_axis": "along c"}, "Au2": {"isomer_shift_mm_per_s": null, "quadrupole_splitting_mm_per_s": -1.67, "Vzz_1e21_V_per_m2": -14.6, "asymmetry": 0.71, "Vzz_axis": "towards a neighbouring Au"}, "Au3": {"isomer_shift_mm_per_s": null, "quadrupole_splitting_mm_per_s": -0.31, "Vzz_1e21_V_per_m2": -2.78, "asymmetry": 0.62, "Vzz_axis": "along c"}}}, "structure": {"cell": {"a": 7.362, "b": 8.349, "c": 4.216}, "sites": [["Au", "2a", 0, 0, 0], ["Au", "4e", 0.25, 0.25, 0], ["Au", "4h", 0.2919, 0, 0.5], ["Zn", "2b", 0.5, 0, 0], ["Zn", "4j", 0, 0.2194, 0.5]], "relaxed_in": "r²SCAN", "starting_structure": "a calculated one from the Alexandria database"}, "ground_state": {"method": "r²SCAN", "program": "dft", "energy_above_hull_meV_per_atom": 11, "magnetic_order": "none"}, "notes_on_the_results": {"notes": ["The parameters are for atoms at rest. Velocities are for the γ ray of 77.3 keV. The splitting has the sign of eQVzz, for the ground level's tabulated quadrupole moment Q of +547 mb (Stone, IAEA, INDC(NDS)-0833, 2021). A site's number counts its element's sites in the structure's order.", "At Au1 the isomer shift comes out as +0.12 mm/s.", "At Au2 the isomer shift comes out as +1.18 mm/s.", "At Au3 the isomer shift comes out as +1.11 mm/s.", "At Au3, a coarser mesh of k-points changes the quadrupole splitting by 0.03 mm/s.", "By Löwdin's projections in the DFT code, Au1's d orbitals hold 9.77 electrons, and dxy + dx²−y² − (dxz + dyz)/2 − dz² is −0.02, with z along the axis of Vzz; Au2's d orbitals hold 9.78 electrons, and dxy + dx²−y² − (dxz + dyz)/2 − dz² is +0.01, with z along the axis of Vzz; Au3's d orbitals hold 9.78 electrons, and dxy + dx²−y² − (dxz + dyz)/2 − dz² is +0.01, with z along the axis of Vzz. These counts move charge from anions to cations, so they compare only between sites with like neighbours, and to about 0.03 electron. A positive imbalance makes Vzz more positive, but uneven p orbitals, which aren't counted, often outweigh it.", "The isomer shift is against a source in Pt, from the density at the nucleus by a straight line that is fitted to the measured shifts of 12 sites. It misses those by nearly a fifth of their range, so the shift isn't given as a value.", "The remaining notes are on the crystal's structure and ground state.", "The crystal lies 11 meV per atom above another structure of this formula, one from the Materials Project in space group Ibam."]}, "run_times": {"this_property": ["r²SCAN single point with electric field gradients (8 atoms, 3,072 k-points): 81 s on 4 vCPUs (Intel Xeon).", "r²SCAN single point with electric field gradients on a coarser k-mesh as a check (8 atoms, 1,458 k-points): 21 s on 4 vCPUs (Intel Xeon).", "r²SCAN single point (8 atoms, 686 k-points): 40 s on 4 vCPUs (AMD EPYC).", "Together these used 9.5 vCPU-minutes."]}}